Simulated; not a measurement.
{"formula": "K4Zn3SnF12", "space_group": "Im-3m", "property": "band gap", "method": {"name": "HSE06, without phonons or spin–orbit coupling, but for the values that name the coupling", "program": "dft"}, "notes": ["Whether the gap is direct is left open, since the calculated cell is nearly 4 copies of a smaller one, whose bands it folds together.", "The change that spin–orbit coupling makes to the gap is from HSE06 made self-consistent with it."], "values": {"band_gap_eV": 4.53, "gap_type": null, "least_direct_gap_eV": null, "band_gap_with_spin_orbit_eV": 4.51}, "structure": {"cell": {"a": 8.412}, "sites": [["K", "8c", 0.25, 0.25, 0.25], ["Zn", "6b", 0, 0.5, 0.5], ["Sn", "2a", 0, 0, 0], ["F", "12d", 0.25, 0, 0.5], ["F", "12e", 0.27, 0, 0]], "relaxed_in": "r²SCAN", "starting_structure": "a calculated one from the Alexandria database"}, "ground_state": {"method": "r²SCAN", "program": "dft", "energy_above_hull_meV_per_atom": 77, "band_gap_eV": 3.6, "band_gap_with_spin_orbit_eV": 3.58, "magnetic_order": "none"}, "notes_on_the_results": {"on_the_method": {"known_error": "In our tests on ten ionic halides to which it gave 4 to 6 eV, HSE06 was 1.1 to 2.6 eV narrower than the measured band gap."}}, "run_times": {"this_property": ["HSE06 single point with band energies, 2 runs (20 atoms, 3×3×3 k-mesh): 28 s (bands at 2 k-points) and 30 s (bands at 3 k-points) on 16 vCPUs (Intel Xeon).", "HSE06+SOC single point with band energies (20 atoms, 3×3×3 k-mesh, bands at 2 k-points): 3.9 min on 32 vCPUs (Intel Xeon).", "Together these used 2.4 vCPU-hours."]}}